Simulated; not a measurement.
{"defect": "a vacancy of Mo", "place": "4.4 Å inside the electrode from interface 1", "stack": "amorphous Al₂O₃ between Mo(110) electrodes", "series": ["A vacancy of Mo, in a stack of amorphous Al₂O₃ between Mo(110) electrodes, by its depth"], "model": "The clean cell has 245 atoms and an area of 112 Å², with sides of 10.3 and 10.9 Å. It repeats the electrode and the oxide with no vacuum, so it's a shorted capacitor with two interfaces, whose outer planes of metal are 18.4 Å apart. The electrode is 5 atomic planes of bcc Mo(110). It has r²SCAN's lattice. The oxide has its exact formula, with no further oxygen for the electrode. So thin a glass lies partly in layers along the electrodes. The learned potential PET-MAD melted the oxide and cooled it over 19 ps to its bulk's density, with springs that kept the electrode whole and the layers from mixing. r²SCAN took the lowest of 3 such stacks, moved oxygen between its faces and its middle to let out a frozen charge, tried 56 local disturbances on it (none of the last round lowered it by over 0.06 eV), and relaxed its atoms and period. It is one model, and a real interface has many structures. A barrier comes from a straight line through the oxide's inner potentials, extended towards the metal, though in a glass they can bend. ", "method": "Plane-wave PAW DFT, with waves that fade out about a cutoff of 510 eV and end at 561, a shifted 2×2×1 k-mesh and 0.2 eV of Gaussian smearing, extrapolated to none. The meta-GGA r²SCAN relaxed all the atoms. The screened hybrid HSE06, the meta-GGA LAK and the GGA PBEsol are single points on its structures. Each functional's last run had a search for lower electronic states, and a free spin unless a note says otherwise. A hybrid gives the oxide the widest gap of these, and is the least suited to the metal. The learned potential PET-MAD relaxed 12 starts at this site. r²SCAN relaxed 1 of the resulting forms. Before r²SCAN's lowest form was chosen, another learned potential relaxed 64 distortions of the best so far, which gave no new form to try. The lattice is the clean stack's. Every formation energy includes r²SCAN's step to a 4×4×1 mesh, which is +0.05 eV. The oxide's band edges are its bulk's in the same functional, lined up by the potential at its inner atoms. A glass's lie in the tails of its bands. The cell is neutral, so any charge on the defect comes from the electrodes, whose Fermi level sets it. Every value is for this cell's 8.9 × 10¹³ defects per cm², with no correction to a lone defect. Inside the oxide that density favours smaller charges, lowers a positive defect's levels and raises a negative one's. No value has vibrations or temperature.", "known_errors": "Against 10 measured barriers for electrons, in stacks with stoichiometric interfaces, HSE06 was 1.34 eV off on average (42% of their size), mostly too low. That failed our check, as it did no better between like cases than predicting no change. Against 8 measured barriers for electrons, in stacks with oxidised interfaces, HSE06 was 0.80 eV off on average (25% of their size), mostly too low. That failed our check, as it did no better between like cases than predicting no change. A defect's shift of the barrier had the measured sign in 9 of 9 cases in HSE06, as a median over sites, though 7 of those medians were under 0.1 eV. No formation energy or size of a shift was checked. Where this model's barriers differ from a real gate's, a defect inside the oxide can take another charge there, and its energy differs by about its charge times that. In r²SCAN, doubling the cell's area (at one k-point) lowered the formation energies of charged defects inside the oxide by 0.07 to 0.21 eV in HfO₂ (four cases, averaging 3.5% of their mean size) and by 0.4 to 0.5 eV in SiO₂ (three, 23%). It moved two in amorphous Al₂O₃ by −0.1 and +0.7 eV, the second of which had rebuilt the small cell's glass, and two at an interface by up to 0.06 eV. A harder search, from other random starts, agreed within 0.02 eV in 22 of 23 sampled cases, and lowered one O vacancy in a glass by 1.4 eV (23%). Both used only PET-MAD. Further starts from another learned potential lowered 5 of 50 cases by over 0.1 eV, by a median of 0.4 eV (19%) and up to 4.8, and the method says whether this case had those. No search annealed, so a lower form can still be missed, above all in a glass.", "conventions": "A formation energy exchanges atoms with bcc Mo. A solid element has its r²SCAN structure and no spin, and a hybrid's energy for a metal is a doubtful zero. Edges and peaks count from the Fermi level, and the near atoms' places from the defect, with z rising through the oxide from interface 1 to 2. The barrier runs from the Fermi level to the oxide's conduction edge. The bands' shift fades towards a far electrode because the two are shorted. The barrier's shift follows that of the bands back to the nearer interface, and a positive one raises the electrode's effective work function.", "the_site_in_the_clean_stack_in_r²SCAN": [{"atom": "Mo43", "bonds_angstrom": ["Mo 2.67", "Mo 2.71", "Mo 2.73", "Mo 2.73", "Mo 2.74", "Mo 2.74", "Mo 2.74", "Mo 2.74", "Mo 3.13", "Mo 3.15", "Mo 3.15", "Mo 3.15", "Mo 3.16", "Mo 3.16"], "bader_charge": 0.01}], "formation_energy_eV": {"HSE06": 3.73, "LAK": 3.05, "r²SCAN": 3.17, "PBEsol": 3.19}, "electron_barrier_of_the_clean_interface_eV": {"HSE06": 1.88, "LAK": 1.63, "r²SCAN": 1.53, "PBEsol": 1.1}, "shift_of_that_barrier_eV": {"HSE06": 0.06, "LAK": 0.06, "r²SCAN": 0.05, "PBEsol": 0.05}, "agreement_of_the_functionals": {"formation_energy": "the same sign in all, with a spread of 0.68 eV, or 21% of its mean size", "shift_of_the_barrier": "the same sign in all, with a spread of 0.01 eV"}, "relaxed_structure": {"r²SCAN": {"bonds_angstrom": {"Mo58": {"Mo38": 2.63, "Mo62": 2.65, "Mo57": 2.72, "Mo51": 2.73, "Mo75": 2.74, "Mo54": 2.77, "Mo70": 2.84, "Mo71": 3.04, "Mo42": 3.07, "Mo55": 3.1, "Mo74": 3.12, "Mo39": 3.13, "Mo53": 3.17}, "Mo55": {"Mo51": 2.68, "Mo62": 2.7, "Mo40": 2.71, "Mo59": 2.71, "Mo75": 2.72, "Mo56": 2.74, "Mo72": 2.81, "Mo58": 3.1, "Mo47": 3.12, "Mo36": 3.16, "Mo60": 3.18, "Mo79": 3.2, "Mo68": 3.26}, "Mo23": {"Mo40": 2.67, "Mo27": 2.69, "Mo11": 2.69, "Mo8": 2.72, "Mo30": 2.73, "Mo24": 2.75, "Mo19": 2.76, "Mo4": 3.12, "Mo47": 3.12, "Mo36": 3.12, "Mo15": 3.13, "Mo28": 3.15, "Mo26": 3.15}, "Mo47": {"Mo62": 2.7, "Mo27": 2.71, "Mo30": 2.71, "Mo40": 2.71, "Mo59": 2.72, "Mo48": 2.73, "Mo46": 2.74, "Mo55": 3.12, "Mo23": 3.12, "Mo42": 3.13, "Mo64": 3.14, "Mo44": 3.16, "Mo32": 3.17}, "Mo26": {"Mo6": 2.61, "Mo30": 2.66, "Mo38": 2.67, "Mo11": 2.68, "Mo25": 2.69, "Mo22": 2.77, "Mo19": 2.77, "Mo7": 3.09, "Mo42": 3.09, "Mo21": 3.13, "Mo23": 3.15, "Mo39": 3.15, "Mo10": 3.27}, "Mo36": {"Mo51": 2.64, "Mo40": 2.69, "Mo37": 2.7, "Mo19": 2.72, "Mo24": 2.72, "Mo33": 2.75, "Mo56": 2.75, "Mo23": 3.12, "Mo39": 3.14, "Mo52": 3.15, "Mo55": 3.16, "Mo41": 3.17, "Mo20": 3.17}}, "distances_across_the_vacancy_angstrom": {"Mo39–Mo19": {"now": 2.63, "clean": 2.66}, "Mo26–Mo30": {"now": 2.66, "clean": 2.68}, "Mo58–Mo38": {"now": 2.63, "clean": 2.68}, "Mo42–Mo30": {"now": 2.65, "clean": 2.68}, "Mo36–Mo51": {"now": 2.64, "clean": 2.69}, "Mo58–Mo62": {"now": 2.65, "clean": 2.69}}, "largest_move_of_a_host_atom_angstrom": {"within 5 Å": 0.07, "beyond": 0.07}, "near_atoms_angstrom": {"Mo58": [1.2, 0.97, 2.09], "Mo23": [-1.2, -1.02, -2.19], "Mo26": [1.24, 0.97, -2.2], "Mo55": [-1.18, -1.02, 2.21], "Mo47": [0.23, -2.71, 0.01], "Mo39": [-0.26, 2.72, -0.05], "Mo36": [-2.65, 0.68, 0.0], "Mo42": [2.64, -0.72, -0.03], "Mo51": [-1.45, 1.65, 2.14], "Mo40": [-2.39, -2.0, 0.0], "Mo38": [2.38, 2.01, -0.02], "Mo62": [1.44, -1.67, 2.19], "Mo30": [1.44, -1.68, -2.19], "Mo19": [-1.43, 1.73, -2.19], "Mo11": [0.0, 0.0, -4.37], "Mo75": [0.06, 0.04, 4.4], "Mo27": [-0.96, -3.7, -2.21], "Mo54": [0.97, 3.72, 2.19], "Mo22": [0.96, 3.72, -2.21], "Mo59": [-0.95, -3.72, 2.24], "Mo57": [3.85, 0.36, 2.21], "Mo56": [-3.83, -0.35, 2.26], "Mo25": [3.85, 0.33, -2.23], "Mo24": [-3.86, -0.31, -2.23], "Mo46": [2.88, -3.42, 0.01], "Mo33": [-2.9, 3.41, -0.01], "Mo71": [-0.22, 2.65, 4.19], "Mo7": [-0.19, 2.66, -4.35], "Mo4": [-2.63, 0.76, -4.31], "Mo74": [2.56, -0.56, 4.43], "Mo15": [0.22, -2.78, -4.34], "Mo79": [0.42, -2.75, 4.37], "Mo21": [3.59, 3.03, -2.23], "Mo53": [3.59, 3.04, 2.22], "Mo28": [-3.64, -3.02, -2.22], "Mo64": [1.68, -4.42, 2.21], "Mo60": [-3.59, -3.08, 2.21], "Mo44": [-2.17, -4.75, -0.01], "Mo52": [-4.08, 2.42, 2.2], "Mo32": [1.69, -4.43, -2.22], "Mo20": [-4.11, 2.4, -2.22], "Mo68": [-2.75, 0.75, 4.46], "Mo6": [2.38, 1.93, -4.34], "Mo10": [2.59, -0.8, -4.59], "Mo8": [-2.44, -1.89, -4.45], "Mo70": [2.28, 2.07, 4.47], "Mo41": [5.25, -1.36, 0.01], "Mo37": [-5.27, 1.35, -0.01], "Mo48": [0.46, -5.43, 0.01], "Mo72": [-2.45, -2.08, 4.48]}}}, "electrons": {"HSE06": {"oxide_edges_nearest_the_defect_in_the_clean_stack_eV": {"valence": -3.56, "conduction": 1.88}, "bader_charges": {"Mo58": 0.08, "Mo55": 0.04, "Mo23": 0.07, "Mo47": 0.05, "Mo26": 0.11, "Mo36": 0.04}, "their_changes_from_the_clean_stack": {"Mo58": 0.05, "Mo55": 0.03, "Mo23": 0.04, "Mo47": 0.04, "Mo26": 0.06, "Mo36": 0.05}, "spin_on_the_near_atoms_muB": 0.0, "shift_of_the_oxide's_bands_eV_by_distance_from_that_interface": {"4 Å": 0.03, "7 Å": 0.03, "9 Å": 0.05, "12 Å": 0.04, "15 Å": 0.02}}, "LAK": {"oxide_edges_nearest_the_defect_in_the_clean_stack_eV": {"valence": -2.86, "conduction": 1.63}, "bader_charges": {"Mo58": 0.1, "Mo55": 0.05, "Mo23": 0.08, "Mo47": 0.05, "Mo26": 0.12, "Mo36": 0.05}, "their_changes_from_the_clean_stack": {"Mo58": 0.06, "Mo55": 0.04, "Mo23": 0.05, "Mo47": 0.05, "Mo26": 0.06, "Mo36": 0.05}, "spin_on_the_near_atoms_muB": 0.0, "shift_of_the_oxide's_bands_eV_by_distance_from_that_interface": {"4 Å": 0.03, "7 Å": 0.03, "9 Å": 0.05, "12 Å": 0.04, "15 Å": 0.02}}, "r²SCAN": {"oxide_edges_nearest_the_defect_in_the_clean_stack_eV": {"valence": -2.84, "conduction": 1.53}, "bader_charges": {"Mo58": 0.08, "Mo55": 0.03, "Mo23": 0.06, "Mo47": 0.04, "Mo26": 0.1, "Mo36": 0.04}, "their_changes_from_the_clean_stack": {"Mo58": 0.05, "Mo55": 0.03, "Mo23": 0.04, "Mo47": 0.04, "Mo26": 0.05, "Mo36": 0.04}, "spin_on_the_near_atoms_muB": 0.0, "shift_of_the_oxide's_bands_eV_by_distance_from_that_interface": {"4 Å": 0.03, "7 Å": 0.03, "9 Å": 0.05, "12 Å": 0.04, "15 Å": 0.02}}, "PBEsol": {"oxide_edges_nearest_the_defect_in_the_clean_stack_eV": {"valence": -2.52, "conduction": 1.1}, "bader_charges": {"Mo58": 0.06, "Mo55": 0.02, "Mo23": 0.05, "Mo47": 0.04, "Mo26": 0.08, "Mo36": 0.03}, "their_changes_from_the_clean_stack": {"Mo58": 0.04, "Mo55": 0.02, "Mo23": 0.03, "Mo47": 0.03, "Mo26": 0.04, "Mo36": 0.03}, "spin_on_the_near_atoms_muB": 0.0, "shift_of_the_oxide's_bands_eV_by_distance_from_that_interface": {"4 Å": 0.02, "7 Å": 0.03, "9 Å": 0.04, "12 Å": 0.04, "15 Å": 0.02}}}, "run_times": ["search of the defect's forms with the learned potential PET-MAD (244 atoms): 88 s on 16 vCPUs (Intel Xeon).", "relaxation with r²SCAN, 2 runs (244 to 245 atoms): 64 to 233 s each on 16 vCPUs (AMD EPYC, Intel Xeon).", "single point with r²SCAN, 4 runs (244 to 245 atoms): 315 to 1,563 s each on 16 vCPUs (AMD EPYC, AMD EPYC 9755).", "relaxations with a learned potential, and not DFT (244 atoms): 5 s on one shared H100.", "single point with HSE06 (245 atoms): 140 s on one H200.", "run in the DFT code that needed a larger machine (244 atoms): 1,310 s on 32 vCPUs (AMD EPYC).", "single point with HSE06 (244 atoms): 5,818 s on 60 vCPUs (Intel Xeon).", "single point with LAK, 2 runs (244 to 245 atoms): 856 to 2,320 s each on 16 vCPUs (AMD EPYC, Intel Xeon).", "single point with PBEsol, 2 runs (244 to 245 atoms): 399 to 572 s each on 16 vCPUs (AMD EPYC)."]}